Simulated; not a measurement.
{"formula": "K2VTe3", "space_group": "P-1", "property": "Bader charges", "method": {"name": "r²SCAN+rVV10, with Bader's analysis of the density", "program": "our DFT code", "known_error": "In our tests on over 100 crystals, our DFT code's and VASP's mean charges of an element differed by 0.01 e in the median, and by about 0.3 e at most, in perchlorates, where our DFT code's match a calculation with all the electrons."}, "notes": ["Sites are numbered by element in the order of the structure's list, and are given only where an element's atoms differ by 0.05 e or more.", "A Bader charge is not an oxidation state: in a salt it's usually smaller, and in an alloy it also counts how the atoms share the space.", "Our own script averages the atoms' charges, and gives any maximum of the density on a bond between two like atoms of a non-metal or metalloid to those atoms.", "The values leave out spin–orbit coupling.", "The remaining notes are on the crystal's structure and ground state.", "Without a U, the gap in r²SCAN+rVV10 of a compound with moments on an open d shell can be several times too narrow.", "r²SCAN+rVV10 can choose the wrong magnetic order, or give one to a crystal that really has none."], "caution": "The crystal's structure or ground state is in some doubt; see the notes after the results.", "values": {"mean_charges_e": {"K": 0.81, "V": 1.16, "Te": -0.93}, "charges_of_unlike_sites_e": {"Te1": -0.96, "Te2": -0.88, "Te3": -0.94}, "mean_basin_volumes_Å3": {"K": 23.1, "V": 13.3, "Te": 53.4}}, "structure": {"cell": {"a": 7.316, "b": 7.628, "c": 9.043, "alpha": 73.57, "beta": 70.87, "gamma": 69.73}, "sites": [["K", "2i", 0.0905, 0.1837, 0.1374], ["K", "2i", 0.3757, 0.5238, 0.3144], ["V", "2i", 0.3683, 0.0508, 0.6753], ["Te", "2i", 0.136, 0.3706, 0.7216], ["Te", "2i", 0.2763, 0.9169, 0.4842], ["Te", "2i", 0.3856, 0.8125, 0.9274]], "relaxed_in": "r²SCAN+rVV10", "starting_structure": "a calculated one from the Open Quantum Materials Database"}, "ground_state": {"method": "r²SCAN+rVV10", "program": "our DFT code", "energy_above_hull_meV_per_atom": 39, "magnetic_order": "antiferromagnetic"}, "notes_on_the_results": {"notes": ["The remaining notes are on the crystal's structure and ground state.", "Against the structure on which the magnetic orders were first compared, the lowest one's relaxation strains the crystal by up to 1.5% and shifts atoms by up to 0.09 Å."]}, "run_times": {"this_property": ["Our DFT code, r²SCAN+rVV10 single point with Bader charges (24 atoms, 50 k-points, spin-polarised): 1.8 min on 16 vCPUs (AMD EPYC)."]}}